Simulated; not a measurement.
{"formula": "Sr2(CN2)I2", "space_group": "C2/m", "property": "orbital make-up of the electronic states", "method": {"name": "r²SCAN+rVV10, with Löwdin's projections of the states", "program": "our DFT code", "known_error": "In our tests on 61 crystals, our DFT code and VASP agreed within 0.05 eV on a centre and 1 point on a share nine times in ten, but another choice of orbitals often changes a share by 10 to 60% of itself, and typically moves a centre by 0.1 eV, or by 0.3 for an early metal's d and 0.7 for a metal's p."}, "notes": ["Our DFT code projects the states on free atoms' orbitals, made orthogonal by Löwdin's method, and our own script averages over energy, so counts and shares are approximate.", "A shell's centre is the mean energy of the middle 80% of its filled states, over all its element's atoms, and its marks are the means around their 10% and 90% points. Its count includes its share of the bonds, so a formally empty shell has one too.", "What a shell has below the lowest energy that is counted, as in the 2s bands of N, O and F, is left out, so its count can be short.", "Energies are from the valence-band top, and states are counted down to −12 eV. A shell may have gaps between its marks, so its centre is a mean and needn't be a level. Weight in a distant band can pull a mark far out, and the centre too.", "The shares of the highest filled and the lowest empty state are means over any states that are degenerate with them. Those within 0.3 eV can differ, since a flatter band nearby can outweigh that state.", "The rest of the states lies in shells that aren't named, such as most elements' outer s, or in no orbital, as between the atoms. At the lowest empty state it is so large that the named shells are a poor description. Most metals' empty p shells aren't projected on, so their neighbours' counts and shares take in part of that weight.", "The empty d shell of Sr is projected on for the shares, and not for the counts.", "The d shell of Sr is wide enough to take in part of the neighbours' states, so its weight in the filled states can be too high.", "These states are calculated without spin–orbit coupling, which would split I 5p.", "The remaining notes are on the crystal's structure and ground state.", "The gap in r²SCAN+rVV10 is typically 20 to 30% too narrow, by our tests.", "With spin–orbit coupling a gap in r²SCAN+rVV10 is usually too narrow, so it needn't be nearer the real one than the gap without."], "values": {"filled_shells": {"C 2p": {"electrons_per_atom": 1.9, "centre_eV": -4.47, "lower_mark_eV": -4.7, "upper_mark_eV": -4.3}, "N 2p": {"electrons_per_atom": 4.1, "centre_eV": -2.72, "lower_mark_eV": -5.2, "upper_mark_eV": -0.4}, "I 5p": {"electrons_per_atom": 5.7, "centre_eV": -1.12, "lower_mark_eV": -1.9, "upper_mark_eV": -0.4}}, "shares_within_0.3_eV_of_the_valence_band_top_percent": {"I 5p": 59, "N 2p": 36, "Sr 4d": 3, "the rest": 2}, "shares_within_0.3_eV_of_the_conduction_band_bottom_percent": {"Sr 4d": 60, "C 2p": 3, "I 5p": 2, "N 2p": 2, "the rest": 33}, "shares_of_the_highest_filled_state_percent": {"N 2p": 55, "I 5p": 43, "Sr 4d": 1, "the rest": 2}, "shares_of_the_lowest_empty_state_percent": {"Sr 4d": 8, "I 5p": 1, "the rest": 90}}, "structure": {"cell": {"a": 9.897, "b": 4.367, "c": 8.925, "beta": 95.8}, "sites": [["Sr", "4i", 0.3166, 0, 0.1774], ["C", "2a", 0, 0, 0], ["N", "4i", 0.1164, 0, 0.9626], ["I", "4i", 0.3705, 0, 0.6606]], "relaxed_in": "r²SCAN+rVV10", "starting_structure": "a calculated one from the Open Quantum Materials Database"}, "ground_state": {"method": "r²SCAN+rVV10", "program": "our DFT code", "energy_above_hull_meV_per_atom": 0, "magnetic_order": "none"}, "run_times": {"this_property": ["Our DFT code, r²SCAN+rVV10 single point with density of states, 2 runs (7 atoms, 147 k-points, 1,372-point k-mesh for the density of states): 33 to 44 s each on 16 vCPUs (Intel Xeon).", "Of these, the runs added for the analysis of the shells (methods run: r²SCAN+rVV10) used 8.8 vCPU-minutes.", "Of these, the runs added for the analysis of the band edges (methods run: r²SCAN+rVV10) used 12 vCPU-minutes.", "A calculation may also rest on runs that weren't added for it."]}}